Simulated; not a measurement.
{"formula": "Sr4CaTe5", "space_group": "I4/mmm", "property": "large polarons", "method": {"name": "r²SCAN+rVV10, by Fröhlich's model and Feynman's solution of it, from the band masses, the Born charges and the vibrations at Γ, with the response to a field in r²SCAN", "program": "dft", "known_error": "In our tests on six simple semiconductors and halides, the electrons' coupling lay within 20% of the value that follows from measurements in five (listed by Devreese, arXiv:cond-mat/0004497) and was half of it in CuCl (whose measured phonon we took from memory), and holes, edges of d or f bands and compounds of Pb, Bi or Po weren't tested."}, "notes": ["Spin–orbit coupling is left out. Where an edge is made of the levels of Te, other than s levels, it can change that carrier's mass severalfold, and the other values change with the mass.", "Masses are in electron masses, at the polar phonons' energy from each band edge, and α is the Fröhlich coupling. The model leaves out short-range forces, which can trap a carrier whatever its α.", "Here k is in the reciprocal vectors of the cell that is given.", "The remaining notes are on the crystal's structure and ground state.", "The gap in r²SCAN+rVV10 is typically 20 to 30% too narrow, by our tests.", "With spin–orbit coupling a gap in r²SCAN+rVV10 is usually too narrow, so it needn't be nearer the real one than the gap without."], "values": {"electron_frohlich_coupling": null, "electron_polaron_binding_meV": null, "electron_polaron_mass_m_e": null, "hole_frohlich_coupling": 1.63, "hole_polaron_binding_meV": 36, "hole_polaron_mass_m_e": 0.86, "mean_longitudinal_polar_phonon_meV": 22}, "structure": {"cell": {"a": 4.676, "c": 33.005}, "sites": [["Sr", "4e", 0, 0, 0.199], ["Sr", "4e", 0, 0, 0.4011], ["Ca", "2a", 0, 0, 0], ["Te", "2b", 0, 0, 0.5], ["Te", "4e", 0, 0, 0.0974], ["Te", "4e", 0, 0, 0.3002]], "relaxed_in": "r²SCAN+rVV10", "starting_structure": "a calculated one from the Alexandria database"}, "ground_state": {"method": "r²SCAN+rVV10", "program": "dft", "energy_above_hull_meV_per_atom": 10, "magnetic_order": "none"}, "notes_on_the_results": {"notes": ["ε∞ is 5.48 and ε₀ is 10.8, and 1/ε∞ − 1/ε₀, as a mean over directions, is 0.0898. The longitudinal polar modes that screen most lie between 20 and 24 meV.", "Electrons, at the zone-boundary point k = (0, 0, 1): the conductivity mass is 0.35, and α uses ⟨√m⟩² = 0.40. Summed over the polar modes, α is 1.42, and with a mean phonon of 22 meV the length √(ħ/2mω) is 21.0 Å. The polaron is bound by 31.3 meV, and its mass is 0.48. With the band's anisotropy, the coupling adds to the polaron's mass, to first order, as α = 1.64 would in a round band. By direction and band, the masses run from about 0.26 to 1.4 or more, so one mass stands for them only roughly. None of these numbers for the electrons counts as a value, since in r²SCAN+rVV10 another valley at a point near k = (0.5, 0.5, 0), or a flat stretch of the band, lies within 0.05 eV of their edge, and the model leaves that out.", "Holes, at Γ: the conductivity mass is 0.63, and α uses ⟨√m⟩² = 0.52, over 3 bands. Summed over the polar modes, α is 1.63, and with a mean phonon of 22 meV the length √(ħ/2mω) is 18.4 Å. The polaron is bound by 36.0 meV, and its mass is 0.86. The bands' mixing, which is left out, would make the polaron heavier. By direction and band, the masses run from about 0.17 to 1.0 or more, so one mass stands for them only roughly.", "Each band within 0.12 eV of an edge is calculated out to 0.4 Å⁻¹ from it, and interpolated smoothly between the calculated directions. The conductivity mass is from the carriers' mean squared speed in those bands, by Boltzmann's weights. Their kT is set to two fifths of the phonons' energy, so that a parabolic band's current would be carried at that energy.", "For the coupling and the range of masses, a band is taken as a parabola in each direction, which understates α and the polaron's mass where it flattens further out. Where it doesn't reach the phonons' energy, the parabola is fitted where it comes nearest to that, and is rough. In the coupling, a split-off band counts by its Boltzmann factor at 300 K, or is left out if it's over 0.04 eV away and flat in some direction. A polaron's mass is the conductivity mass times the factor that Feynman's whole solution gives for the ellipsoid that best fits its band."]}, "run_times": {"this_property": ["r²SCAN+rVV10 finite-difference Γ-point phonons with their ground state (10 atoms, 49 k-points): 74 s on 16 vCPUs (Intel Xeon).", "r²SCAN DFPT permittivity and Born charges with their ground state (10 atoms, 49 k-points, further k-points of its own for the field's response): 20 s on 16 vCPUs (AMD EPYC).", "r²SCAN+rVV10 single point with band energies, 2 runs (10 atoms, 25 k-points, bands at 49 k-points): 8 to 13 s each on 16 vCPUs (Intel Xeon).", "r²SCAN+rVV10 single point with band energies, 2 runs (10 atoms, 25 k-points, bands at 14 k-points): 22 to 23 s each on 4 vCPUs (Intel Xeon).", "Together these used 34 vCPU-minutes."]}}